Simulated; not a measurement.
{"formula": "RbCaTiF6", "space_group": "Imma", "property": "magnetic ground state among collinear orders", "method": {"name": "r²SCAN+U (U = 1.4 eV on Ti)", "program": "dft", "known_error": "On oxides and halides with a U in our tests, it told rightly whether a magnet has a net moment or is an antiferromagnet in 158 of 184, missed measured ordered moments by 0.3 μB on average, and gave an order to 10 of 11 that really have none. Its competing phases and elements may have used any of our builds. Put on one zero, their energies agreed within 0.13 meV per atom in nine of ten, but about one magnetic run in fifty ended in another state."}, "notes": ["The moments are spins alone, and a site's is that within a sphere whose radius is about 0.4 of its atom's shortest bond.", "In our tests on five chlorides and bromides, the gap in r²SCAN with a U was up to 1.5 eV too narrow. We have tested no fluoride, whose gap may be several eV too narrow.", "A U can give moments to a compound with one d electron that really has none, as it does the metal SrVO₃, and VO₂, whose ions really pair."], "caution": "Some of these results are doubtful; see the notes after them.", "values": {"magnetic_order": "ferromagnetic", "kind_of_order_is_decided_in_this_method": false, "net_moment_μB_per_formula_unit": 1.0, "magnetisation_T": 0.081, "site_moments_μB": {"Ti": 0.7}, "list_of_orders": [{"order": "spins opposed in none of the Ti–Ti pairs at 3.71 Å and all at 6.37 Å", "energy_meV_per_magnetic_atom": 0.0}, {"order": "spins opposed in none of the Ti–Ti pairs at 3.71 Å and half at 6.37 Å", "energy_meV_per_magnetic_atom": 0.0}, {"order": "parallel spins", "energy_meV_per_magnetic_atom": 0}, {"order": "spins opposed in half of the Ti–Ti pairs at 3.71 Å and half at 6.37 Å", "energy_meV_per_magnetic_atom": 0.4}, {"order": "spins opposed in all of the Ti–Ti pairs at 3.71 Å and all at 6.37 Å", "energy_meV_per_magnetic_atom": 0.9}]}, "structure": {"cell": {"a": 7.429, "b": 7.596, "c": 10.23}, "sites": [["Rb", "4e", 0, 0.25, 0.6], ["Ca", "4a", 0, 0, 0], ["Ti", "4c", 0.25, 0.25, 0.25], ["F", "4e", 0, 0.25, 0.1747], ["F", "4e", 0, 0.25, 0.8907], ["F", "16j", 0.225, 0.0647, 0.3801]], "relaxed_in": "r²SCAN+U (U = 1.4 eV on Ti)", "starting_structure": "a calculated one from the Alexandria database"}, "ground_state": {"method": "r²SCAN+U", "program": "dft", "energy_above_hull_meV_per_atom": 55}, "notes_on_the_results": {"notes": ["By their coarse meshes of k-points, the list's energies can be several meV off.", "The lowest orders that were compared lie within 1 meV per magnetic atom of each other, so in this method the crystal would order only below about 10 K, if at all, unless other pairs of spins couple more strongly.", "The magnetic order is undecided, since the lowest states are too close to rank with confidence. One of them has opposed spins and no net moment, and the values are for another.", "This is the lowest state found from nine collinear starts. The list's distances and energies, per Ti, are from rougher runs with fewer k-points, on the structure relaxed from parallel spins. With the full k-points, and relaxed only where that promised a gain, the best other state lies within 0.1 meV per Ti of it. In the rougher runs, an opposed order at +0.9 meV per Ti has a gap in r²SCAN+U that is 0.13 eV wider than parallel spins'. The list leaves out further states, from +0.9 up.", "The electrons with a U may settle in several states, and this is the lowest that a search found in this cell."]}}